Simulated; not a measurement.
{"property": "energy of a planar fault in a random alloy", "host": "Ru", "host_structure": "hcp", "alloy": "Ru(1−x)Rh(x) at x = 0.333", "fault": "I2 stacking fault on (0 0 0 1)", "series": ["The I2 stacking fault on (0 0 0 1) in hcp Ru(1−x)Rh(x)"], "definition": "The energy is the excess over the same cell before it slips, for each unit of area. It's the mean over six planes, each slipped in turn, with no atoms changing places, and so with no segregation. The alloy is taken as random, in the host's structure, and needn't be stable so.", "method": "r²SCAN, with plane waves and PAW, in a leaning periodic cell of 72 atoms with no vacuum, and one fault in its 13 Å. The cell is a special quasirandom one of our own making, with as many guests in each plane, annealed so that their pairs, and the changes in those on slipping, are near a random alloy's. Its volume and c/a and atoms were relaxed. After each slip the atoms and the cell's height relaxed again. The plane waves faded out smoothly about a cutoff of 450 eV, with Gaussian smearing of 0.2 eV, and energies are taken to zero width. It was relaxed on 3×3×2 k-points, and its energy is on 6×6×4. The DFT code's search for lower electronic states ran on each final structure, on the coarser mesh, and included magnetic ones. PBEsol and RPBE repeated every slip as single points on r²SCAN's structures, at 360 and 360 eV. The structures were scaled by 0.996 for PBEsol and 1.011 for RPBE, which brings the pure host to that functional's own volume. There is no spin–orbit coupling, and no vibration or temperature. r²SCAN took 3 such cells, from different seeds, and the energy is their mean. The other methods took the first alone, and add r²SCAN's change from that to the mean. The details below are the first's.", "known_errors": "The changes from the pure host missed their check against six measured alloys, of Cu, Ag, Ni and Ge. All fell, as measured, but five fell too far, and the median error was 91% (19 mJ/m²). In Cu that can take the energy below zero, where the measured ones stay positive. The one semiconductor was GeSi, whose measured change is within its own error. Real alloys needn't be random. Denser k-meshes moved three metallic alloys' energies by about 2 mJ/m² or less, which is up to a third of a small one. Six pure metals in this short cell were within 3 mJ/m² of their own records, which is 16% for Ag. Dilute cells from different seeds can be alike, and then understate the error. ", "fault_energy_mJ_per_m2": {"r2SCAN": 371, "PBEsol": 381, "RPBE": 325}, "agreement": "The methods agree on the sign. They span 56, or 16% of their mean size.", "by_cell_r2SCAN_mJ_per_m2": [373, 369, 370], "by_slip_mJ_per_m2": {"r2SCAN": [383, 375, 376, 365, 366, 375], "PBEsol": [393, 386, 386, 376, 377, 386], "RPBE": [337, 329, 330, 321, 322, 330]}, "standard_deviation_of_single_slips_r2SCAN_mJ_per_m2": 6.9, "at_the_fault_r2SCAN": {"on_the_coarser_mesh_mJ_per_m2": 354, "expansion_along_the_normal_ang": 0.08, "bonds_across_a_plane": {"Rh–Rh": {"count": 4.0, "mean_ang": 2.7}, "Rh–Ru": {"count": 16.0, "mean_ang": 2.704}, "Ru–Ru": {"count": 16.0, "mean_ang": 2.704}}}, "before_the_slip_r2SCAN": {"a_ang": 2.706, "c_ang": 4.28, "a_over_the_host's": 1.0005, "bonds_in_the_cell": {"Rh–Rh": {"count": 47.0, "mean_ang": 2.691}, "Rh–Ru": {"count": 194.0, "mean_ang": 2.683}, "Ru–Ru": {"count": 191.0, "mean_ang": 2.669}}, "mean_bader_charges_e": {"Ru": 0.08, "Rh": -0.16}, "cell_ang": [[8.117, -4.686, 0.0], [0.0, 9.373, 0.0], [0.0, 0.0, 12.841]], "atoms_ang": ["Ru 1.342 0.795 1.073", "Ru 2.700 3.111 1.071", "Rh 4.051 0.793 1.074", "Ru 5.412 3.134 1.053", "Rh 6.754 0.792 1.071", "Ru -0.004 7.838 1.059", "Rh 1.359 5.446 1.079", "Rh 2.704 -1.568 1.076", "Ru 4.065 5.450 1.085", "Ru 5.409 -1.577 1.063", "Ru 6.772 -3.902 1.062", "Ru 0.006 3.110 1.067", "Ru 2.705 1.560 3.223", "Ru 4.050 3.891 3.197", "Ru 5.389 1.564 3.238", "Rh 6.758 3.908 3.188", "Rh 0.016 6.255 3.218", "Ru 1.362 -0.767 3.198", "Ru 2.703 6.240 3.213", "Ru 4.050 -0.775 3.217", "Rh 5.396 -3.123 3.195", "Rh 6.766 -0.784 3.211", "Ru 0.020 1.567 3.206", "Ru 1.362 3.890 3.219", "Ru 1.354 0.804 5.340", "Ru 2.703 3.111 5.340", "Ru 4.055 0.780 5.345", "Ru 5.400 3.114 5.346", "Ru 6.763 0.778 5.349", "Rh -0.002 7.811 5.352", "Ru 1.350 5.450 5.339", "Rh 2.710 -1.559 5.341", "Rh 4.055 5.446 5.357", "Ru 5.415 -1.547 5.367", "Rh 6.772 -3.890 5.370", "Ru 0.003 3.131 5.349", "Ru 2.704 1.559 7.465", "Ru 4.069 3.904 7.493", "Rh 5.400 1.567 7.471", "Ru 6.753 3.923 7.516", "Rh 0.008 6.254 7.488", "Rh 1.358 -0.766 7.509", "Ru 2.725 6.243 7.515", "Ru 4.061 -0.789 7.481", "Ru 5.408 -3.129 7.493", "Ru 6.754 -0.799 7.471", "Ru 0.000 1.570 7.503", "Rh 1.355 3.895 7.484", "Ru 1.339 0.781 9.641", "Rh 2.710 3.128 9.642", "Rh 4.045 0.776 9.633", "Ru 5.420 3.144 9.645", "Rh 6.782 0.788 9.629", "Ru 0.005 7.830 9.643", "Ru 1.361 5.471 9.627", "Ru 2.696 -1.565 9.635", "Ru 4.064 5.455 9.606", "Rh 5.406 -1.579 9.615", "Ru 6.769 -3.905 9.620", "Ru 0.003 3.115 9.633", "Ru 2.696 1.558 11.784", "Ru 4.059 3.890 11.787", "Ru 5.393 1.579 11.760", "Ru 6.771 3.915 11.773", "Rh 0.003 6.268 11.765", "Ru 1.357 -0.762 11.768", "Rh 2.716 6.241 11.747", "Ru 4.048 -0.766 11.772", "Rh 5.414 -3.143 11.779", "Rh 6.765 -0.781 11.786", "Ru 0.008 1.558 11.769", "Ru 1.358 3.885 11.767"]}, "run_times": ["r²SCAN relaxation of the perfect crystal, in the DFT code (2 atoms): 19 s on 8 vCPUs (AMD EPYC).", "r²SCAN relaxation and single point of the perfect alloy, in the DFT code, 3 runs (72 atoms): 666 to 685 s each on 16 vCPUs (AMD EPYC).", "r²SCAN relaxation and single point of the alloy, slipped on one plane, in the DFT code, 18 runs (72 atoms): 546 to 869 s each on 16 vCPUs (AMD EPYC).", "PBEsol search for the perfect crystal's volume, in the DFT code (2 atoms): 7 s on 8 vCPUs (AMD EPYC).", "PBEsol single points on r²SCAN's structures, in the DFT code, 7 runs (72 atoms): 182 to 253 s each on 16 vCPUs (AMD EPYC).", "RPBE search for the perfect crystal's volume, in the DFT code (2 atoms): 9 s on 8 vCPUs (AMD EPYC).", "RPBE single points on r²SCAN's structures, in the DFT code, 7 runs (72 atoms): 196 to 210 s each on 16 vCPUs (AMD EPYC)."]}